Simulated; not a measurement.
{"formula": "Bi5O7I", "space_group": "C2/m", "property": "spin–orbit splittings at the band edges", "method": {"name": "r²SCAN with spin–orbit coupling", "program": "dft", "known_error": "In our tests on 11 semiconductors with no atom heavier than tellurium, r²SCAN's split-off energies were typically 5% under the measured ones (in Carrier and Wei, arXiv:cond-mat/0403409), while its gaps are usually too narrow, and its spin splittings have had only one test against measurement (Sakano et al., arXiv:1205.3005)."}, "notes": ["The bands, and so the gap, were made self-consistent with spin–orbit coupling, with no atom moved.", "The crystal has an inversion, which with time reversal keeps every level twofold, so no band's spins are split.", "Coordinates of k are in the reciprocal axes of the conventional cell.", "The remaining notes are on the crystal's structure and ground state.", "Without spin–orbit coupling, a wide gap in r²SCAN+rVV10 of an oxide of Bi is typically within about 10% of the measured edge of absorption.", "With spin–orbit coupling a gap in r²SCAN+rVV10 is usually too narrow, so it needn't be nearer the real one than the gap without."], "caution": "The crystal's structure or ground state is in some doubt; see the notes after the results.", "structure": {"cell": {"a": 18.27, "b": 4.237, "c": 13.215, "beta": 107.83}, "sites": [["Bi", "4i", 0.0271, 0, 0.3598], ["Bi", "4i", 0.0986, 0, 0.1237], ["Bi", "4i", 0.2433, 0, 0.8707], ["Bi", "4i", 0.2952, 0, 0.6334], ["Bi", "4i", 0.3793, 0, 0.4125], ["O", "4i", 0.0914, 0, 0.5222], ["O", "4i", 0.1217, 0, 0.2939], ["O", "4i", 0.1991, 0, 0.7067], ["O", "4i", 0.2135, 0, 0.1205], ["O", "4i", 0.2714, 0, 0.4373], ["O", "4i", 0.3549, 0, 0.8349], ["O", "4i", 0.4352, 0, 0.5907], ["I", "4i", 0.4243, 0, 0.1233]], "relaxed_in": "r²SCAN+rVV10", "starting_structure": "a calculated one from the Materials Project"}, "values": {"r²SCAN_gap_without_the_coupling_eV": 3.16, "r²SCAN_gap_with_the_coupling_eV": 2.69, "valence_top_at": "near k = (0.17, 0, −0.5)", "conduction_bottom_at": "near k = (1, 0.33, 0)", "valence_spin_splitting_meV": 0, "valence_spin_splitting_coefficient_α_eV_Å": 0, "conduction_spin_splitting_meV": 0, "conduction_spin_splitting_coefficient_α_eV_Å": 0}, "measured": ["Measured on Bi5O7I (orthorhombic, Ibca): band gap 2.59 eV (powder, UV-Vis diffuse reflectance)."], "ground_state": {"method": "r²SCAN+rVV10", "program": "dft", "energy_above_hull_meV_per_atom": 12, "magnetic_order": "none"}, "notes_on_the_results": {"notes": ["Without the coupling, neither edge is a threefold level that lies clear of the other bands, so no split-off energy is given.", "The remaining notes are on the crystal's structure and ground state.", "The crystal lies 12 meV per atom above another structure of this formula, a measured one (COD 8104133) in space group Ibca.", "The ground state's band edges weren't searched for again with spin–orbit coupling, so its gap with that may be too wide."]}, "run_times": {"this_property": ["r²SCAN single point (26 atoms, 24 k-points): 19 s on 4 vCPUs (AMD EPYC).", "r²SCAN single point (26 atoms, 96 k-points): 13 s on 16 vCPUs (AMD EPYC).", "r²SCAN single point with band energies, 2 runs (26 atoms, 24 k-points): 13 s (bands at 36 k-points) and 24 s (bands at 64 k-points) on 16 vCPUs (AMD EPYC).", "r²SCAN+SOC single point with band energies (26 atoms, 24 k-points, with a search for the band edges over many further k-points): 37 s on 16 vCPUs (AMD EPYC).", "Together these used 24 vCPU-minutes."]}}